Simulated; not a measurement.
{"series": "Core levels after adsorption of compounds of B on bare C54-TiSi₂(001)", "what_changes": "the ligands", "about": "These values are gathered from the members' own records, and the series may have further members that aren't given here. A pair of members is compared in the methods that have both. The methods disagree on it if two put it in opposite orders, each by more than any stated margin, and it's otherwise too close to tell if one is within that margin. Signs are counted likewise. A percentage is null where the mean size is within the margin. Agreement between methods doesn't show that they're right.", "quantities": [{"quantity": "B 1s binding energy from the Fermi level, in eV", "methods_and_checks": ["Plane-wave PAW DFT in VASP 6.6.1, as the difference of total energies with and without a core hole, corrected on a surface for the hole's periodic images. Each functional takes the same structure, which r²SCAN+rVV10 in our DFT code relaxed, mostly from a learned potential's proposal. Each element's binding energies are tied to one measured line, so the functionals' agreement on their size shows little, and it's their changes between members that test them. The runs have a frozen core, and on our test molecules r²SCAN's 2p shifts of Al, Si, P and S were on average 6 to 7% larger than all-electron PySCF's, by up to 0.6 eV, and some metals' were off by as large a share or more. A small shift whose initial- and final-state parts nearly cancel can be off by a larger one. A member with unlike atoms of an element gives the sort that its note names. Unless the quantity names an element, that atom can be of another element from one member to the next, as the one that binds comes first. Outside metals each face has its own zero, its vacuum level, so a change of binding energy between faces includes that of their potentials, and spectra wouldn't show it as it stands. Members can differ in their site and coverage, and their own records have the known errors."], "members": [{"member": "BH3", "note": "1s of B in BH3, bonded to 3 H, and to Si and 2 Ti of the surface; its sort is unchecked against measurements", "r²SCAN": 188.03, "RPBE": 188.41, "PBEsol": 188.34}, {"member": "BF3", "note": "1s of B in BF3, bonded to 3 F, and to Si of the surface; its sort is unchecked against measurements", "r²SCAN": 192.45, "RPBE": 192.65, "PBEsol": 192.57}, {"member": "BCl3", "note": "1s of B in BCl3, bonded to 3 Cl, and to Si of the surface; its sort is unchecked against measurements", "r²SCAN": 191.53, "RPBE": 191.76, "PBEsol": 191.73}, {"member": "BMe3", "note": "1s of B in BMe3, bonded to 3 C, and to Si of the surface; its sort is unchecked against measurements", "r²SCAN": 188.45, "RPBE": 188.77, "PBEsol": 188.74}], "agreement": {"margin": 0.1, "all methods": {"on_each_member's_sign": {"agree": 4, "disagree": 0}, "on_each_pair's_order": {"agree": 6, "disagree": 0}}, "RPBE against r²SCAN": {"on_each_member's_sign": {"agree": 4, "disagree": 0}, "on_each_pair's_order": {"agree": 6, "disagree": 0}, "mean_difference": 0.283, "mean_absolute_difference_as_percent_of_the_mean_size": 0.1, "mean_absolute_difference_in_changes_between_members_as_percent_of_their_mean_size": 3.9}, "PBEsol against r²SCAN": {"on_each_member's_sign": {"agree": 4, "disagree": 0}, "on_each_pair's_order": {"agree": 6, "disagree": 0}, "mean_difference": 0.23, "mean_absolute_difference_as_percent_of_the_mean_size": 0.1, "mean_absolute_difference_in_changes_between_members_as_percent_of_their_mean_size": 4.0}}}, {"quantity": "shift of the named atom's line from the free molecule's, in eV", "methods_and_checks": ["Plane-wave PAW DFT in VASP 6.6.1, as the difference of total energies with and without a core hole, corrected on a surface for the hole's periodic images. Each functional takes the same structure, which r²SCAN+rVV10 in our DFT code relaxed, mostly from a learned potential's proposal. Each element's binding energies are tied to one measured line, so the functionals' agreement on their size shows little, and it's their changes between members that test them. The runs have a frozen core, and on our test molecules r²SCAN's 2p shifts of Al, Si, P and S were on average 6 to 7% larger than all-electron PySCF's, by up to 0.6 eV, and some metals' were off by as large a share or more. A small shift whose initial- and final-state parts nearly cancel can be off by a larger one. A member with unlike atoms of an element gives the sort that its note names. Unless the quantity names an element, that atom can be of another element from one member to the next, as the one that binds comes first. Outside metals each face has its own zero, its vacuum level, so a change of binding energy between faces includes that of their potentials, and spectra wouldn't show it as it stands. Members can differ in their site and coverage, and their own records have the known errors."], "members": [{"member": "BH3", "note": "1s of B in BH3, bonded to 3 H, and to Si and 2 Ti of the surface; counted from free BH3's B bonded to 3 H; its sort is unchecked against measurements", "r²SCAN": -6.05, "RPBE": -6.15, "PBEsol": -6.01}, {"member": "BF3", "note": "1s of B in BF3, bonded to 3 F, and to Si of the surface; counted from free BF3's B bonded to 3 F; its sort is unchecked against measurements", "r²SCAN": -6.7, "RPBE": -6.46, "PBEsol": -6.33}, {"member": "BCl3", "note": "1s of B in BCl3, bonded to 3 Cl, and to Si of the surface; counted from free BCl3's B bonded to 3 Cl; its sort is unchecked against measurements", "r²SCAN": -4.69, "RPBE": -4.56, "PBEsol": -4.41}, {"member": "BMe3", "note": "1s of B in BMe3, bonded to 3 C, and to Si of the surface; counted from free BMe3's B bonded to 3 C; its sort is unchecked against measurements", "r²SCAN": -3.71, "RPBE": -3.74, "PBEsol": -3.57}], "agreement": {"margin": 0.1, "all methods": {"on_each_member's_sign": {"agree": 4, "disagree": 0}, "on_each_pair's_order": {"agree": 6, "disagree": 0}}, "RPBE against r²SCAN": {"on_each_member's_sign": {"agree": 4, "disagree": 0}, "on_each_pair's_order": {"agree": 6, "disagree": 0}, "mean_difference": 0.06, "mean_absolute_difference_as_percent_of_the_mean_size": 2.4, "mean_absolute_difference_in_changes_between_members_as_percent_of_their_mean_size": 11.4}, "PBEsol against r²SCAN": {"on_each_member's_sign": {"agree": 4, "disagree": 0}, "on_each_pair's_order": {"agree": 6, "disagree": 0}, "mean_difference": 0.208, "mean_absolute_difference_as_percent_of_the_mean_size": 3.9, "mean_absolute_difference_in_changes_between_members_as_percent_of_their_mean_size": 10.9}}}, {"quantity": "shift from the substrate's own line, of a surface atom that the species has changed, in eV", "methods_and_checks": ["Plane-wave PAW DFT in VASP 6.6.1, as the difference of total energies with and without a core hole, corrected on a surface for the hole's periodic images. Each functional takes the same structure, which r²SCAN+rVV10 in our DFT code relaxed, mostly from a learned potential's proposal. Each element's binding energies are tied to one measured line, so the functionals' agreement on their size shows little, and it's their changes between members that test them. The runs have a frozen core, and on our test molecules r²SCAN's 2p shifts of Al, Si, P and S were on average 6 to 7% larger than all-electron PySCF's, by up to 0.6 eV, and some metals' were off by as large a share or more. A small shift whose initial- and final-state parts nearly cancel can be off by a larger one. A member with unlike atoms of an element gives the sort that its note names. Unless the quantity names an element, that atom can be of another element from one member to the next, as the one that binds comes first. Outside metals each face has its own zero, its vacuum level, so a change of binding energy between faces includes that of their potentials, and spectra wouldn't show it as it stands. Members can differ in their site and coverage, and their own records have the known errors."], "members": [{"member": "BH3", "note": "2p3/2 of surface Ti bonded to H and 8 Si, and to B of the species; its sort is unchecked against measurements", "r²SCAN": 0.62, "RPBE": 0.58, "PBEsol": 0.58}, {"member": "BF3", "note": "2p3/2 of surface Ti bonded to 8 Si, and to F of the species; its sort is unchecked against measurements", "r²SCAN": 0.78, "RPBE": 0.72, "PBEsol": 0.72}, {"member": "BCl3", "note": "2p3/2 of surface Ti bonded to 8 Si, and to Cl of the species; its sort is unchecked against measurements", "r²SCAN": 0.67, "RPBE": 0.61, "PBEsol": 0.61}, {"member": "BMe3", "note": "2p3/2 of surface Ti bonded to 8 Si, and to C of the species; its sort is unchecked against measurements", "r²SCAN": 0.78, "RPBE": 0.72, "PBEsol": 0.72}], "agreement": {"margin": 0.1, "all methods": {"on_each_member's_sign": {"agree": 4, "disagree": 0}, "on_each_pair's_order": {"agree": 4, "disagree": 0, "too_close_to_tell": 2}}, "RPBE against r²SCAN": {"on_each_member's_sign": {"agree": 4, "disagree": 0}, "on_each_pair's_order": {"agree": 4, "disagree": 0, "too_close_to_tell": 2}, "mean_difference": -0.055, "mean_absolute_difference_as_percent_of_the_mean_size": 7.7, "mean_absolute_difference_in_changes_between_members_as_percent_of_their_mean_size": null}, "PBEsol against r²SCAN": {"on_each_member's_sign": {"agree": 4, "disagree": 0}, "on_each_pair's_order": {"agree": 4, "disagree": 0, "too_close_to_tell": 2}, "mean_difference": -0.055, "mean_absolute_difference_as_percent_of_the_mean_size": 7.7, "mean_absolute_difference_in_changes_between_members_as_percent_of_their_mean_size": null}}}]}